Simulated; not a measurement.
{"formula": "AgInCr4Te8", "space_group": "F-43m", "property": "orbital make-up of the electronic states", "method": {"name": "r²SCAN+rVV10, with Löwdin's projections of the states", "program": "our DFT code", "known_error": "In our tests on 61 crystals, our DFT code and VASP agreed within 0.05 eV on a centre and 1 point on a share nine times in ten, but another choice of orbitals often changes a share by 10 to 60% of itself, and typically moves a centre by 0.1 eV, or by 0.3 for an early metal's d and 0.7 for a metal's p."}, "notes": ["Our DFT code projects the states on free atoms' orbitals, made orthogonal by Löwdin's method, and our own script averages over energy, so counts and shares are approximate.", "A shell's centre is the mean energy of the middle 80% of its filled states, over all its element's atoms, and its marks are the means around their 10% and 90% points. Its count includes its share of the bonds, so a formally empty shell has one too.", "Energies are from the Fermi level, and states are counted down to −12 eV, or −17 for In 5s, In 5p, Cr 3d, Te 5s and Te 5p. A shell may have gaps between its marks, so its centre is a mean and needn't be a level. Weight in a distant band can pull a mark far out, and the centre too.", "Densities of states are of both spins, and are converged to about 5%, except beside narrow peaks and in dips. Those at the Fermi level are averaged over about 0.1 eV, so beside a steep edge they take in its tail.", "The rest of the states lies in shells that aren't named, such as most elements' outer s, or in no orbital, as between the atoms. Most metals' empty p shells aren't projected on, so their neighbours' counts and shares take in part of that weight.", "These states are calculated without spin–orbit coupling, which would split In 5p and Te 5p.", "The remaining notes are on the crystal's structure and ground state.", "r²SCAN+rVV10 can give a metal moments that are too large, or that the real one lacks, and can choose the wrong order."], "caution": "The crystal's structure or ground state is in some doubt; see the notes after the results.", "values": {"filled_shells": {"Ag 4d": {"electrons_per_atom": 9.9, "centre_eV": -4.33, "lower_mark_eV": -5.1, "upper_mark_eV": -2.6}, "In 5s": {"electrons_per_atom": 1.1, "centre_eV": -6.68, "lower_mark_eV": -11.9, "upper_mark_eV": -3.2}, "In 5p": {"electrons_per_atom": 1.7, "centre_eV": null, "lower_mark_eV": null, "upper_mark_eV": -1.6}, "Cr 3d": {"electrons_per_atom": 4.8, "centre_eV": -2.34, "lower_mark_eV": -4.2, "upper_mark_eV": -1.4}, "Te 5s": {"electrons_per_atom": 1.8, "centre_eV": -11.37, "lower_mark_eV": -12.3, "upper_mark_eV": -8.9}, "Te 5p": {"electrons_per_atom": 4.5, "centre_eV": -2.94, "lower_mark_eV": -5.1, "upper_mark_eV": -1.1}}, "states_at_the_fermi_level_per_eV_per_atom": 0.033, "mean_states_per_eV_per_atom_in_ranges_from_the_fermi_level": {"−1.5 to 0 eV": 0.43, "−0.3 to 0 eV": 0.13, "0 to 0.3 eV": 0.025, "0 to 1.5 eV": 0.33}, "shares_at_the_fermi_level_percent": {"Te 5p": 78, "Cr 3d": 10, "Ag 4d": 3, "In 5s": 2, "Te 5s": 2, "In 5p": 2, "the rest": 4}, "states_at_the_fermi_level_per_eV_per_atom_of_its_element": {"Ag 4d": 0.012, "In 5s": 0.011, "In 5p": 0.008, "Cr 3d": 0.011, "Te 5s": 0.001, "Te 5p": 0.045}}, "structure": {"cell": {"a": 11.57}, "sites": [["Ag", "4a", 0, 0, 0], ["In", "4c", 0.25, 0.25, 0.25], ["Cr", "16e", 0.6288, 0.6288, 0.6288], ["Te", "16e", 0.389, 0.389, 0.389], ["Te", "16e", 0.8628, 0.8628, 0.8628]], "relaxed_in": "r²SCAN+rVV10", "starting_structure": "a calculated one, made by putting other elements into a structure from the Materials Project or the Crystallography Open Database and relaxing it with the learned potential PET-OMat"}, "ground_state": {"method": "r²SCAN+rVV10", "program": "our DFT code", "energy_above_hull_meV_per_atom": 0, "magnetic_order": "ferromagnetic"}, "notes_on_the_results": {"notes": ["Part of In 5p lies far down, among the s bands, which pull its lower mark down to −11.6 eV, and can pull its centre too, which comes out at −5.18 eV, so neither is given as a value.", "Within 1.5 eV of the Fermi level the density of states, per eV and atom and averaged over about 0.1 eV, is highest (1.27) at the lower end of that range. Within 1.5 eV of the Fermi level it is lowest (0.018) at +0.10 eV.", "The remaining notes are on the crystal's structure and ground state.", "The ground state's bands, in r²SCAN+rVV10, touch or overlap only slightly, and that functional can close a real gap."]}, "run_times": {"this_property": ["Our DFT code, r²SCAN+rVV10 single point with density of states (14 atoms, 6×6×6 k-mesh, 10×10×10 k-mesh for the density of states, spin-polarised): 2.0 min on 16 vCPUs (AMD EPYC)."]}}